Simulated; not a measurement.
{"fragment": "CH3N(CH2)CH2CH2N(CH3)CH3", "formula": "C6H15N2", "face": "CoAl(110)", "about": "Part of a network of reactions for the thermal atomic layer deposition of CoAl on itself. The slab was cut from the crystal at rev-vdW-DF2's lattice (a = 2.839 Å), and is 6.2 Å thick, with its lowest 50% of atoms held and Al and Co outermost. It's the face that NiAl and RhAl have lowest in rev-vdW-DF2, and its surface energy is 5% above that of CoAl's own lowest, (210), at the middle of the film's range of chemical potentials. In rev-vdW-DF2's tests of this slab with Cl, CO and an adatom, a finer k-mesh than the energies' moved an energy of adsorption by up to 0.02 eV (0.8%), a wider cell (where the site was the same) by 0.006 eV (0.3%), and more held layers by 0.04 eV (1.9%), where the percentages are of those energies' mean size. The clean slab has no moment in rev-vdW-DF2, but r²SCAN+rVV10 has a magnetic state that is 41 meV an atom lower, which isn't used.", "method": "Plane-wave PAW DFT. rev-vdW-DF2 made the structures and vibrations, from starts that learned potentials proposed, and r²SCAN+rVV10, optB88-vdW and RPBE are single points on those structures. optB88-vdW is close kin to rev-vdW-DF2, so their agreement shows little, and RPBE has no dispersion, so it binds large fragments too weakly. A star marks what is adsorbed. Each fragment is alone in its cell on a clean face, where a film that grows is crowded and rough. Energies are electronic, with no zero-point energy unless they say so. The slab is Al32Co32, with its lowest 32 atoms held, in a cell of 0.91 nm² by 22.5 Å, with a dipole correction. Its k-mesh is 2×2 shifted for structures and 3×3 shifted for energies, which are extrapolated from a Gaussian smearing of 0.2 eV. Each energy had a search for lower electronic states. rev-vdW-DF2's also tested for a magnet, and the other methods have spin only where it found one. Free molecules and solids were relaxed in rev-vdW-DF2 too, in cells and meshes of their own, and each method has one cutoff for them and the slab. Atoms count as bonded within 1.22 times the sum of their covalent radii plus 0.1 Å, and hollows of different stacking aren't told apart. Wavenumbers are with the slab held still, so by the reduced mass the stretch of a bond to one of its atoms is too low, by up to about half where that atom is much the lighter.", "search": "The learned potential PET-MAD relaxed 112 starts, which were made by docking it at random sites. It then tried 96 changes to the lowest. Another learned potential relaxed 144 more starts. DFT relaxed 5 of the proposed structures.", "known_errors": ["Against 9 binding energies of H, O and small molecules on Ru, Rh and Ir, derived from measurements, the mean absolute error was 0.33 eV (29% of the mean size) in rev-vdW-DF2, 0.49 (43%) in r²SCAN+rVV10, 0.33 (29%) in optB88-vdW and 0.29 (25%) in RPBE. In rev-vdW-DF2, all of them were too strong. RPBE's error is mostly that of NH₃ and two alkanes, which it binds too weakly or not at all. In rev-vdW-DF2, 7 differences between them of over 0.2 eV (0.61 on average) were 25% off, and 100% had the right sign. So rev-vdW-DF2 missed our pass mark (0.2 eV and 25%, with differences under 50% off and 85% right in sign). Trends between faces are barely tested. No measured case had a halogen, a precursor or a large ligand, or was on Mo or a compound.", "A random 75 early fragments were searched again, about three times as hard and from another seed. In rev-vdW-DF2 that found a state over 0.1 eV lower (3% of a mean formation energy) in 6 of them, by at most 0.8 eV. The larger ones among them had had about 50 to 65 starts on PET-MAD, where later ones have 112."], "first_starts_that_became_something_else_on_PET-MAD": {"CH3N(C)CH2CH2N(CH3)CH3* + 2 H*": 1}, "formation_energy_eV": {"reaction": "6 CH4(g) + 2 NH3(g) → CH3N(CH2)CH2CH2N(CH3)CH3* + 7.5 H2(g)", "rev-vdW-DF2": 4.7, "r²SCAN+rVV10": 5.22, "optB88-vdW": 4.71, "RPBE": 7.82, "range": "3.12 eV, 56% of their mean size (0.52 eV without RPBE)", "signs": "agree"}, "in_rev-vdW-DF2": {"bonded": "C to 1 Al and 2 Co; H to 1 Co; N to 1 Al", "bonds_to_the_slab_Å": {"C1–Co(s)": [2.06, 2.15], "C1–Al(s)": [2.4], "H2–Co(s)": [1.73], "N4–Al(s)": [2.09]}, "own_bonds_Å": {"C1–H2": 1.18, "C1–N4": 1.52, "N4–C5": 1.47, "N4–C9": 1.48, "C9–C12": 1.53, "C12–H14": 1.17, "C12–N15": 1.43, "N15–C16": 1.46, "N15–C20": 1.45}, "bader_charge_e": -0.51, "bader_charges_e": {"C1": -0.15, "N4": -1.09, "C5": 0.3, "C9": 0.3, "C12": 0.37, "N15": -0.98, "C16": 0.33, "C20": 0.32}, "work_function_eV": {"clean": 5.0, "with_it": 3.43}, "d_band_centre_of_the_bonded_atoms_when_clean_eV": -0.72, "largest_move_of_a_slab_atom_Å": 0.2, "wavenumbers_cm-1": "54 71 94 104 115 164 184 194 222 234 257 285 314 353 372 415 445 480 494 534 582 734 773 863 915 1000 1010 1026 1029 1053 1066 1080 1097 1119 1156 1169 1197 1212 1251 1264 1292 1319 1361 1368 1390 1394 1410 1420 1423 1427 1437 1439 1442 1443 2194 2205 2553 2817 2888 2895 2899 2940 2974 2975 2978 2994 3023 3030 3030", "poses_and_their_eV_above_it_on_the_structures_mesh": [["C to 1 Co; N to 1 Al (×2)", -0.01], ["C to 1 Al and 2 Co; H to 1 Co; N to 1 Al", 0.0], ["C to 1 Co; N to 1 Al (×2)", 0.02], ["C to 1 Co; N to 1 Co (×2)", 0.13], ["C to 1 Al and 2 Co; N to 1 Co (×2)", 0.22]], "structure_Å": "C1 0.00 0.00 1.55; H2 0.35 1.12 1.61; H3 -0.82 0.02 2.30; N4 1.17 -0.81 2.10; C5 0.67 -1.92 2.94; H6 1.47 -2.65 3.13; H7 -0.15 -2.43 2.41; H8 0.28 -1.52 3.89; C9 2.18 -0.03 2.84; H10 1.86 0.13 3.89; H11 2.26 0.96 2.36; C12 3.54 -0.73 2.81; H13 3.45 -1.79 3.11; H14 3.86 -0.78 1.68; N15 4.56 -0.10 3.58; C16 5.74 -0.94 3.74; H17 6.28 -1.09 2.78; H18 6.43 -0.46 4.46; H19 5.45 -1.93 4.13; C20 4.90 1.24 3.16; H21 5.68 1.66 3.81; H22 5.30 1.25 2.10; H23 4.03 1.91 3.18; Al(s) 1.51 -1.11 0.06; Co(s) 0.54 1.26 -0.11; Co(s) -0.95 -0.84 -0.08"}, "run_times": ["a search for a fragment's poses with the learned potential PET-MAD (87 atoms): 647 s on 16 vCPUs (Intel Xeon).", "relaxations with a learned potential, and not DFT (87 atoms): 36 s on one shared H100.", "rev-vdW-DF2 relaxation of a slab, 6 runs (64 to 87 atoms): 17 to 73 s each on 16 vCPUs (AMD EPYC, Intel Xeon).", "rev-vdW-DF2 single point on a slab, with a search for lower electronic states, 4 runs (64 to 87 atoms): 11 to 880 s each on 16 vCPUs (AMD EPYC, Intel Xeon).", "r²SCAN+rVV10 single point on a slab, with a search for lower electronic states, 2 runs (64 to 87 atoms): 62 to 258 s each on 16 vCPUs (AMD EPYC, Intel Xeon).", "optB88-vdW single point on a slab, with a search for lower electronic states, 2 runs (64 to 87 atoms): 23 to 31 s each on 16 vCPUs (AMD EPYC).", "RPBE single point on a slab, with a search for lower electronic states, 2 runs (64 to 87 atoms): 15 to 35 s each on 16 vCPUs (AMD EPYC, Intel Xeon).", "rev-vdW-DF2 force constants of an adsorbate by finite differences in the DFT code, 4 runs (87 atoms): 388 to 1,247 s each on 16 vCPUs (AMD EPYC, Intel Xeon)."]}